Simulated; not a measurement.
{"formula": "Ce2Ni12As7", "space_group": "P-6", "property": "electric field gradients and quadrupole couplings", "method": {"name": "r²SCAN", "program": "our DFT code", "known_error": "In our tests on 74 crystals, none a known magnet or with a U, 83 quadrupole couplings lay typically 10% from the measured ones, but small ones can be far off, and in four salts with nearly degenerate d orbitals Fe's Mössbauer splittings were mostly 1.6 to 3 times too large."}, "notes": ["The gradients are for atoms at rest. Vzz is the tensor's principal value of largest size. A coupling is the size of eQVzz/h, for the isotope's tabulated quadrupole moment Q (Stone, IAEA, INDC(NDS)-0833, 2021). A site's number counts its element's sites in the structure's order.", "Spin–orbit coupling is left out, which can move the gradients at and beside Ce. In our tests it moved some heavy elements' by next to nothing, and Bi's in Bi₂Se₃ by over half.", "The gradient at Ni1, Ni2, Ni3 and Ni4 is less sure than the known error says. In our repeats of gradients over 0.3 × 10²¹ V/m² that passed our other checks, our DFT code's and VASP's sizes differed by over a quarter at 17 of 48 sites of Ni and 12 of 44 of Ir, against 4% of all others.", "The remaining notes are on the crystal's structure and ground state.", "r²SCAN leaves the 4f electron of trivalent Ce at the Fermi level, which can make an insulator a metal. A partly filled 4f shell has several states in r²SCAN, and a calculation can end in one that is up to 0.1 eV per atom above the lowest.", "r²SCAN can give a metal moments that are too large, or that the real one lacks, and can choose the wrong order."], "caution": "Some of these results are doubtful; see the notes after them.", "structure": {"cell": {"a": 9.322, "c": 3.88}, "sites": [["Ce", "1a", 0, 0, 0], ["Ce", "1d", "1/3", "2/3", 0.5], ["Ni", "3j", 0.1024, 0.391, 0], ["Ni", "3j", 0.3889, 0.2031, 0], ["Ni", "3k", 0.0412, 0.7577, 0.5], ["Ni", "3k", 0.558, 0.128, 0.5], ["As", "1e", "2/3", "1/3", 0], ["As", "3j", 0.0672, 0.6244, 0], ["As", "3k", 0.2673, 0.0347, 0.5]], "relaxed_in": "r²SCAN", "starting_structure": "a calculated one from the Materials Project"}, "values": {"sites": {"Ce1": {"Vzz_1e21_V_per_m2": null}, "Ce2": {"Vzz_1e21_V_per_m2": null}, "Ni1": {"Vzz_1e21_V_per_m2": 2.75, "asymmetry": 0.07, "isotope": "61Ni", "quadrupole_coupling_size_MHz": 10.8, "highest_NQR_line_MHz": 5.38}, "Ni2": {"Vzz_1e21_V_per_m2": 1.86, "asymmetry": 0.22, "isotope": "61Ni", "quadrupole_coupling_size_MHz": 7.29, "highest_NQR_line_MHz": 3.68}, "Ni3": {"Vzz_1e21_V_per_m2": 1.83, "asymmetry": 0.66, "isotope": "61Ni", "quadrupole_coupling_size_MHz": 7.18, "highest_NQR_line_MHz": 3.84}, "Ni4": {"Vzz_1e21_V_per_m2": -0.99, "asymmetry": 0.83, "isotope": "61Ni", "quadrupole_coupling_size_MHz": 3.86, "highest_NQR_line_MHz": 2.14}, "As1": {"Vzz_1e21_V_per_m2": 8.11, "asymmetry": 0.06, "Vzz_axis": "along c", "isotope": "75As", "quadrupole_coupling_size_MHz": 61.0, "highest_NQR_line_MHz": 30.5}, "As2": {"Vzz_1e21_V_per_m2": -5.43, "asymmetry": 0.89, "Vzz_axis": "at right angles to c", "isotope": "75As", "quadrupole_coupling_size_MHz": 40.8, "highest_NQR_line_MHz": 22.9}, "As3": {"Vzz_1e21_V_per_m2": 4.72, "asymmetry": 0.25, "Vzz_axis": "at right angles to c", "isotope": "75As", "quadrupole_coupling_size_MHz": 35.5, "highest_NQR_line_MHz": 17.9}}}, "ground_state": {"method": "r²SCAN", "program": "our DFT code", "energy_above_hull_meV_per_atom": 10, "magnetic_order": "ferromagnetic", "kind_of_order_is_decided_in_this_method": false}, "notes_on_the_results": {"notes": ["In 10²¹ V/m², Vzz comes out as −0.32 (asymmetry 0.29) at Ce1 and −2.15 (asymmetry 0.15) at Ce2. That isn't given as a value, since the f shell may be partly filled, and this calculation can't be relied on for which of its orbitals are filled.", "At Ni1, Ni2, Ni3 and Ni4, a coarser mesh of k-points may change the gradient by up to a quarter, or by 0.04 × 10²¹ V/m² where it is small.", "The gradients are those of the magnetic state, whose order, uneven filling of the orbitals or slight distortion can give a site a gradient or an asymmetry that the structure's symmetry forbids. Where it makes a site's atoms differ, the largest is given. Vzz runs from −0.32 to −0.18 at Ce1, from +2.47 to +2.75 at Ni1, from +1.71 to +1.86 at Ni2, from +1.56 to +1.83 at Ni3 and from −0.99 to +0.96 at Ni4. An NQR line leaves out the hyperfine field of that order, which would split it.", "Where the asymmetry is near 1, Vzz's sign and axis say little.", "The remaining notes are on the crystal's structure and ground state.", "The magnetic order is undecided, since an order that lay near or below parallel spins in rougher runs has no final run on this structure.", "Relaxing the crystal in its magnetic order failed or led to another order, so its structure is not its own minimum.", "The magnetic order is in doubt, since the runs that ranked the orders may have filled the orbitals differently.", "A distortion to a lower symmetry shifts atoms by up to 0.02 Å, which is averaged out in the structure that is given."]}, "run_times": {"this_property": ["Our DFT code, r²SCAN single point with electric field gradients, with its SCF unconverged, 3 runs (42 atoms, spin-polarised): from 36 min (96 k-points) to 2.8 h (168 k-points) on 16 vCPUs, summing to 4.0 h.", "Our DFT code, r²SCAN single point with electric field gradients (42 atoms, 168 k-points, spin-polarised): 2.1 h on 16 vCPUs (AMD EPYC).", "Our DFT code, r²SCAN single point with electric field gradients, 2 runs (42 atoms, 96 k-points, spin-polarised): 81 min to 1.8 h each on 32 vCPUs (Intel Xeon).", "Our DFT code, r²SCAN single point, with its SCF unconverged (42 atoms, 195 k-points, spin-polarised): 2.7 h on 16 vCPUs (Intel Xeon).", "Our DFT code, r²SCAN single point, out of memory (42 atoms, 195 k-points, spin-polarised): 5 s on 32 vCPUs (Intel Xeon).", "Our DFT code, r²SCAN single point (42 atoms, 195 k-points, spin-polarised): 1.7 h on 16 vCPUs (AMD EPYC).", "Together these used 269 vCPU-hours."]}}